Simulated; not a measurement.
{"formula": "Co6Ga5", "space_group": "C2/m", "property": "relaxed structure and formation energy", "method": {"name": "r²SCAN", "program": "dft", "known_error": "On magnetic metals in our tests, it missed measured formation enthalpies by 0.08 eV per atom and volumes by 2% on average. Its competing phases and elements may have used any of our builds. Put on one zero, their energies agreed within 0.13 meV per atom in nine of ten, but about one magnetic run in fifty ended in another state."}, "notes": ["A learned potential took the relaxation's first steps, and DFT finished it. No distortion of lower symmetry was looked for, except any that an order of spins or orbitals brings, so the crystal may be unstable against one.", "The hull is built from a list of measured and predicted phases of these elements, in the same method. Most of those were relaxed by a learned potential and then loosely by DFT, which in a few left the potential's cell as it was.", "In our tests the cohesive energies of 22 transition metals missed by 0.4 eV per atom on average, and a compound carries its elements' errors in proportion.", "The states at the Fermi level are averaged over about 0.1 eV.", "A label such as Co1 counts that element's sites, in the structure's order.", "The formation energy is relative to ferromagnetic fcc Co (lower in r²SCAN than its usual form) and α-Ga.", "Our list of phases has no other structure of this formula, so none was compared.", "r²SCAN puts the magnetic metals Cr, Fe and Co too low in energy beside many of their compounds, so one that has been made can seem unstable, most of all where that element is among its competing phases. In our tests, the formation energies of CoSb, Co₂P, Zr₂Co, HfCo₂, FeGe, FeSi and Cr₃Si lay about 0.1 to 0.2 eV per atom above measured ones, but those of Pt's alloys with Cr or Fe (CrPt₃, FePt, FePt₃ and Fe₃Pt) lay about as far below.", "r²SCAN can give a metal moments that are too large, or that the real one lacks, and can choose the wrong order."], "structure": {"cell": {"a": 9.758, "b": 7.954, "c": 7.541, "beta": 109.75}, "sites": [["Co", "4e", 0.25, 0.25, 0], ["Co", "4g", 0, 0.2375, 0], ["Co", "4i", 0.0868, 0, 0.7983], ["Co", "4i", 0.3743, 0, 0.486], ["Co", "8j", 0.2187, 0.2598, 0.3259], ["Ga", "4i", 0.1312, 0, 0.4954], ["Ga", "4i", 0.1658, 0, 0.1448], ["Ga", "4i", 0.3578, 0, 0.8913], ["Ga", "8j", 0.0417, 0.3004, 0.7051]], "relaxed_in": "r²SCAN", "before_relaxation": {"source": "a guess, made by putting other elements into another crystal's structure, and relaxing or resizing it with learned potentials", "space_group": "C2/m", "cell": {"a": 9.771, "b": 7.802, "c": 7.564, "beta": 108.69}, "sites": [["Co", "4e", 0.25, 0.25, 0], ["Co", "4g", 0, 0.2395, 0], ["Co", "4i", 0.1012, 0, 0.8003], ["Co", "4i", 0.3759, 0, 0.482], ["Co", "8j", 0.2336, 0.2562, 0.3319], ["Ga", "4i", 0.1287, 0, 0.4871], ["Ga", "4i", 0.1563, 0, 0.1415], ["Ga", "4i", 0.3629, 0, 0.8791], ["Ga", "8j", 0.0298, 0.2952, 0.7037]]}}, "values": {"formation_energy_eV_per_atom": -0.124, "energy_above_hull_meV_per_atom": 47, "cohesive_energy_eV_per_atom": 3.99, "band_gap_eV": 0.0, "states_at_fermi_level_per_eV_per_atom": 0.31, "unenhanced_sommerfeld_coefficient_mJ_per_K2_per_mol_of_atoms": 0.73, "density_g_per_cm3": 8.47, "volume_Å3_per_atom": 12.52, "magnetic_order": "ferromagnetic", "kind_of_order_is_decided_in_this_method": true, "net_moment_μB_per_formula_unit": 8.13, "dimensions_of_bonding": 3, "is_polar": false, "nearest_neighbours_Å": {"Co–Co": 2.39, "Co–Ga": 2.4}, "neighbours": {"Co1": "6 Co (2 at 2.44, 2 at 2.58 and 2 at 2.68 Å) and 6 Ga (2 at 2.49, 2 at 2.51 and 2 at 2.54 Å) [distorted icosahedron]", "Co2": "6 Co (2 at 2.44, 2 at 2.66 and 2 at 2.73 Å) and 6 Ga (2 at 2.44 and 4 at 2.49 Å)", "Co3": "7 Ga at 2.46 to 2.64 Å and 4 Co (2 at 2.68 and 2 at 2.73 Å)", "Co4": "5 Co (1 at 2.39, 2 at 2.61 and 2 at 2.71 Å) and 7 Ga (6 at 2.40 to 2.69 and 1 at 3.11 Å)", "Co5": "6 Ga at 2.43 to 2.71 Å and 5 Co at 2.49 to 2.71 Å", "Ga1": "7 Co at 2.40 to 2.71 Å and 7 Ga at 2.59 to 3.15 Å", "Ga2": "9 Co at 2.43 to 2.69 Å and 4 Ga (1 at 2.78, 1 at 3.10 and 2 at 3.13 Å)", "Ga3": "8 Co (7 at 2.46 to 2.51 and 1 at 3.11 Å) and 5 Ga (1 at 2.70 and 4 at 3.06 to 3.10 Å)", "Ga4": "7 Co at 2.44 to 2.49 Å and 6 Ga at 2.92 to 3.18 Å"}, "lowest_mixture_of_other_formulas": [{"formula": "CoGa", "space_group": "Pm-3m", "share_of_atoms": 0.909, "formation_energy_eV_per_atom": -0.189, "structure_is_from": "the Materials Project"}, {"formula": "Co", "share_of_atoms": 0.091}], "energy_above_that_mixture_meV_per_atom": 47}, "notes_on_the_results": {"notes": ["Without a learned potential's first steps, DFT ends in a similar structure, which isn't clearly lower."]}, "run_times": {"relaxation_and_ground_state": ["The learned potential PET-OMat, first guess at the structure, which DFT may not use (22 atoms): 9 s on 4 vCPUs (AMD EPYC).", "r²SCAN single point, 68 runs: from 11 s (22 atoms, 147 k-points, light settings) to 5.8 min (44 atoms, 160 k-points, spin-polarised) on 16 vCPUs (AMD EPYC), summing to 62 min.", "r²SCAN relaxation, 11 runs (spin-polarised): from 29 s (22 atoms, 60 k-points, 5 steps) to 4.1 min (44 atoms, 72 k-points, 5 steps) on 16 vCPUs (AMD EPYC), summing to 18 min.", "r²SCAN single point, 3 runs (22 atoms, 147 k-points, spin-polarised, light settings): 4.0 to 5.7 min each on 32 vCPUs (AMD EPYC), summing to 14 min.", "r²SCAN single point (22 atoms, 147 k-points, spin-polarised, light settings): 80 s on 16 vCPUs (AMD EPYC).", "r²SCAN single point with band energies (22 atoms, 384 k-points, bands at 236 k-points, spin-polarised): 2.5 min on 16 vCPUs (AMD EPYC).", "Together these used 30 vCPU-hours."]}}